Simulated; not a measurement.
{"material": "amorphous Al₆₆Sc₃₄ oxide", "family": "amorphous high-κ oxides", "design": {"base": "Al", "second": "Sc", "second_percent": 34, "third": null, "third_percent": 0, "fourth": null, "fourth_percent": 0, "nitrogen": 0}, "nominal_atomic_percent": {"Al": 26.4, "O": 60.0, "Sc": 13.6}, "method": "One cell of this glass, which learned potentials quenched from the melt and DFT then relaxed. One cell's values scatter about the glass's. Springs kept the hot anions from pairing. So fast a quench leaves more disorder than a real glass has, and the composition may really crystallise or unmix. VASP then calculated the cells in r²SCAN+rVV10 at one k-point, without spin. A cell counts as relaxed if no force is over 0.15 eV/Å. A learned potential proposes how the ions follow a strain or a field, and directions in which it slides are pinned. That can leave one cell's modulus a fifth too high. The moduli are Voigt's averages, an upper bound. Neighbours are counted within 1.32 times the cation's usual distance to its three nearest anions, and their means are over the cations. The mean bond length averages each kind of bond's median. The formation energy is from the elements' crystals and molecules, whose runs had their own cutoff and k-meshes, with no correction. The electrons' responses are plain r²SCAN's. The spectrum is of independent electrons on a finer mesh, with the empty bands raised by HSE06's shift. Tauc's line is fitted where α is 30,000 to 200,000 per cm, and no gap is given where it ends well below the cells' lowest transitions. The index is at 633 nm, from ε∞ in a finite field, with that spectrum's dispersion.", "check_against_measurements": {"summary": "Against measurements on dense films and bulk glasses of oxides and oxynitrides, this method's mean error, and its root-mean-square error in a change, were: density 1% low and 5% (45 cases); Young's modulus 18% low and 21% (29 cases); index 1% high and 3% (34 cases); dielectric constant κ 3% low and 37% (76 cases); Tauc gap 13% low and 23% (31 cases, and 1 with no value). Over amorphous materials of all sorts, they were 1% high and 2% for 50 bond lengths, and 1% high and 13% for 53 coordination numbers. No formation energy or thermal conductivity was compared.", "properties": {"density": {"bar": "met", "least_change_taken_as_resolved": "12%"}, "Young's modulus": {"bar": "missed, with an error in a change of 21% (23% among films), against a bar of 11% and 64% for predicting no change", "least_change_taken_as_resolved": "26%"}, "refractive index": {"bar": "missed, with an error in a change of 4.1% among films, against a bar of 3.5% and 19% for predicting no change", "least_change_taken_as_resolved": "7%"}, "dielectric constant κ": {"bar": "missed, with an error in a change of 37% (45% among films), against a bar of 15% and 90% for predicting no change", "least_change_taken_as_resolved": "57%"}, "Tauc gap": {"bar": "missed, with an error in a change of 23%, against a bar of 9% and 39% for predicting no change", "least_change_taken_as_resolved": "26%"}, "mean bond length": {"bar": "missed, with an error in a change of 2.7% among films, against a bar of 2% and 22% for predicting no change", "least_change_taken_as_resolved": "4%"}, "mean coordination number": {"bar": "missed, with an error in a change of 13% (15% among films), against a bar of 10% and 69% for predicting no change", "least_change_taken_as_resolved": "17%"}}}, "atoms_in_the_cell": {"Al": 26, "O": 60, "Sc": 14}, "density_g_per_cm3": 3.384, "youngs_modulus_gpa": 142.864, "mean_coordination": 4.975, "mean_bond_length_angstrom": 1.923, "formation_energy_ev_per_atom": -3.42, "bulk_modulus_gpa": 117.04, "shear_modulus_gpa": 55.094, "failures": [], "structure_from_the_learned_potential": {"cubic_cell_side_angstrom": 10.397, "positions_angstrom": {"Al": [[9.922, 0.827, 0.567], [7.299, 3.478, 3.65], [9.094, 9.846, 7.953], [1.79, 6.252, 2.27], [9.307, 5.35, 4.312], [7.462, 8.494, 10.262], [2.119, 3.752, 8.332], [5.224, 6.257, 0.704], [1.989, 0.552, 1.995], [4.491, 5.242, 3.71], [1.202, 5.471, 5.764], [9.182, 7.065, 7.207], [8.071, 5.642, 9.392], [0.37, 2.474, 6.469], [4.011, 5.973, 8.272], [5.938, 7.776, 3.922], [1.956, 0.595, 5.151], [8.539, 3.769, 1.252], [6.567, 7.934, 7.47], [8.579, 2.396, 8.949], [7.972, 6.773, 1.793], [6.565, 5.454, 6.236], [2.619, 0.943, 8.267], [0.936, 6.252, 9.585], [8.184, 9.44, 5.243], [5.663, 0.629, 7.599]], "O": [[1.384, 4.609, 9.634], [0.581, 1.961, 4.763], [8.453, 0.246, 6.517], [1.264, 7.036, 0.719], [3.363, 1.611, 4.753], [2.863, 2.247, 1.991], [7.805, 4.587, 5.097], [8.768, 6.741, 3.332], [5.233, 2.314, 0.113], [1.484, 1.167, 6.898], [8.599, 5.437, 0.791], [10.277, 8.604, 7.425], [7.016, 3.048, 1.846], [3.29, 6.497, 3.184], [3.657, 4.282, 7.704], [6.688, 9.313, 4.363], [1.232, 3.979, 6.828], [9.945, 6.123, 5.948], [2.438, 9.691, 8.751], [7.581, 3.904, 9.377], [7.918, 8.649, 8.601], [8.986, 3.9, 2.98], [4.139, 7.656, 0.521], [1.742, 10.144, 3.547], [8.566, 0.649, 1.659], [2.423, 6.9, 8.667], [0.707, 9.878, 0.946], [3.247, 4.334, 4.711], [5.447, 0.812, 2.471], [2.002, 2.242, 9.275], [5.5, 3.549, 3.982], [9.417, 9.77, 4.037], [5.568, 9.344, 7.495], [4.448, 8.8, 3.65], [6.061, 3.824, 6.817], [9.345, 0.636, 9.255], [0.527, 1.72, 1.935], [3.251, 10.045, 1.155], [9.279, 2.717, 7.342], [9.731, 6.357, 8.871], [8.69, 8.225, 1.072], [6.308, 9.699, 0.281], [7.635, 6.085, 7.633], [4.206, 1.607, 7.878], [6.822, 6.813, 10.205], [1.632, 4.548, 1.982], [5.683, 6.221, 4.718], [2.669, 9.502, 5.829], [7.885, 7.956, 6.166], [5.285, 6.65, 7.256], [4.904, 4.978, 1.936], [5.795, 1.297, 5.933], [2.223, 6.878, 5.917], [9.554, 2.739, 0.131], [0.98, 7.463, 3.268], [7.848, 1.939, 4.368], [6.264, 7.325, 2.213], [6.945, 1.652, 8.378], [4.807, 5.246, 9.683], [0.619, 4.739, 4.294]], "Sc": [[1.889, 8.392, 7.249], [1.879, 3.308, 3.652], [7.54, 2.332, 6.288], [4.803, 2.94, 1.933], [4.916, 9.155, 1.628], [2.415, 8.637, 0.037], [1.382, 3.155, 0.662], [10.079, 8.67, 2.497], [6.716, 1.125, 0.97], [2.587, 8.131, 4.27], [9.448, 1.309, 3.433], [5.091, 0.278, 4.351], [4.378, 3.023, 5.858], [5.512, 3.414, 8.909]]}}, "structure_relaxed_by_dft": {"cubic_cell_side_angstrom": 10.398, "positions_angstrom": {"Al": [[9.92, 0.819, 0.567], [7.312, 3.496, 3.657], [9.097, 9.847, 7.957], [1.81, 6.253, 2.265], [9.316, 5.364, 4.307], [7.454, 8.495, 10.255], [2.117, 3.74, 8.331], [5.218, 6.26, 0.701], [1.983, 0.548, 2.0], [4.509, 5.249, 3.704], [1.192, 5.47, 5.773], [9.173, 7.062, 7.211], [8.062, 5.645, 9.387], [0.364, 2.466, 6.467], [4.002, 5.972, 8.264], [5.941, 7.791, 3.917], [1.96, 0.597, 5.152], [8.538, 3.776, 1.26], [6.564, 7.924, 7.481], [8.581, 2.403, 8.954], [7.971, 6.777, 1.794], [6.566, 5.464, 6.234], [2.619, 0.932, 8.272], [0.931, 6.242, 9.584], [8.187, 9.432, 5.243], [5.659, 0.624, 7.615]], "O": [[1.381, 4.598, 9.632], [0.581, 1.958, 4.762], [8.456, 0.236, 6.518], [1.266, 7.022, 0.718], [3.371, 1.612, 4.757], [2.858, 2.244, 2.0], [7.807, 4.619, 5.088], [8.803, 6.769, 3.317], [5.238, 2.331, 0.122], [1.494, 1.172, 6.897], [8.58, 5.441, 0.786], [10.269, 8.601, 7.421], [7.024, 3.042, 1.86], [3.307, 6.501, 3.181], [3.65, 4.279, 7.695], [6.696, 9.327, 4.353], [1.231, 3.97, 6.824], [9.944, 6.128, 5.95], [2.419, 9.682, 8.748], [7.577, 3.907, 9.358], [7.928, 8.646, 8.598], [8.987, 3.936, 2.982], [4.125, 7.656, 0.532], [1.75, 10.153, 3.556], [8.563, 0.65, 1.664], [2.411, 6.88, 8.659], [0.698, 9.868, 0.958], [3.266, 4.329, 4.694], [5.448, 0.826, 2.464], [2.001, 2.231, 9.281], [5.52, 3.549, 3.993], [9.425, 9.765, 4.044], [5.57, 9.338, 7.538], [4.453, 8.819, 3.646], [6.066, 3.825, 6.814], [9.348, 0.636, 9.257], [0.524, 1.712, 1.924], [3.239, 10.059, 1.144], [9.283, 2.71, 7.346], [9.727, 6.353, 8.87], [8.684, 8.226, 1.059], [6.31, 9.706, 0.285], [7.625, 6.095, 7.637], [4.206, 1.606, 7.888], [6.806, 6.82, 10.189], [1.639, 4.548, 1.985], [5.687, 6.236, 4.716], [2.665, 9.502, 5.834], [7.874, 7.95, 6.162], [5.278, 6.645, 7.254], [4.921, 4.975, 1.934], [5.803, 1.288, 5.945], [2.226, 6.865, 5.918], [9.536, 2.737, 0.14], [1.005, 7.466, 3.263], [7.867, 1.957, 4.377], [6.27, 7.325, 2.21], [6.945, 1.647, 8.393], [4.795, 5.248, 9.68], [0.624, 4.741, 4.296]], "Sc": [[1.883, 8.386, 7.244], [1.885, 3.308, 3.657], [7.54, 2.325, 6.293], [4.813, 2.927, 1.952], [4.902, 9.169, 1.619], [2.397, 8.647, 0.043], [1.39, 3.151, 0.668], [10.068, 8.638, 2.5], [6.722, 1.13, 0.953], [2.599, 8.131, 4.278], [9.448, 1.296, 3.431], [5.089, 0.293, 4.347], [4.382, 3.032, 5.857], [5.512, 3.423, 8.909]]}}, "run_times": ["melt and quench on the learned potential PET-MAD-S 1.6 (with VASP's single points, to correct its pressure), 6 runs (100 atoms): 3,827 to 7,983 s each on 4 vCPUs (AMD EPYC, Intel Xeon).", "r²SCAN+rVV10 relaxation in VASP, 6 runs (100 atoms): 215 to 1,159 s each on 16 vCPUs (AMD EPYC, Intel Xeon).", "r²SCAN response to a field in VASP, 4 runs (100 atoms): 725 to 1,740 s each on 16 vCPUs (AMD EPYC, Intel Xeon).", "r²SCAN+rVV10 force constants in VASP, 4 runs (100 atoms): 479 to 992 s each on 16 vCPUs (AMD EPYC, Intel Xeon).", "r²SCAN+rVV10 elastic constants in VASP, 6 runs (100 atoms): 694 to 1,860 s each on 16 vCPUs (AMD EPYC, Intel Xeon).", "HSE06 levels in VASP, 4 runs (100 atoms): 149 to 238 s each on 16 vCPUs (AMD EPYC, Intel Xeon).", "r²SCAN optical spectrum in VASP, 4 runs (100 atoms): 505 to 707 s each on 16 vCPUs (AMD EPYC, Intel Xeon)."]}